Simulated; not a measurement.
{"kind": "the pinning of a ferroelectric domain wall by a point defect", "material": "HfO₂", "phase": "the polar orthorhombic phase (Pca2₁), with its long axis a, its polar and spacer layers of oxygen stacked along b, and its polar axis c. Its non-polar parent is taken as the cubic fluorite", "condition": "on its own relaxed lattice", "wall": "180° wall on (100), with the tetragonal pattern kept and the polar layers in register", "domains": "B is A under the operation (−a,b,−c) about a cation's site of the cubic fluorite. The tetragonal pattern is the oxygen columns' alternating shift along a.", "route": "As the wall moves, each oxygen stays within its own tetrahedron of cations.", "defect": "Si in place of Hf, neutral", "site": "at (0.5, 0, 0.5) of the non-polar parent's cell", "method": "Plane-wave PAW DFT at 0 K, with no applied field and no zero-point energy, in our DFT code, whose builds are named with the runs below. The main method is r²SCAN+rVV10, on whose forces the structures were relaxed. The periodic cell has 192 sites and two walls, and is 42 Å long. Its vectors are held at the clean cell's, midway through a step. The defect repeats every 7.1 Å along the wall, one to 51 Å², and every energy is for that area. One wall was put at 6 places, 2.6 Å apart. At each, the defect began on its own site, wherever the switching had carried that, and its diffusion wasn't searched. Deep in a domain the defect lies 11.8 Å or more from either wall. Each time DFT relaxed it, the learned potential PET-MAD then relaxed 11 shaken copies, and DFT tried the lowest other forms that it found, and those from the wall's other places, if any. PET-MAD also relaxed up to 10 starts each time with one nearby oxygen moved by about 1 Å. DFT tried up to three low forms from those, and any like forms from the other places, short of a hop, which lowered none of the structures. At its lowest place, the host's moves and any empty site count from a clean cell whose wall lies only about there, which can shift them by 0.1 Å or more. A climbing elastic band joins each place to the next. It began on the clean wall's path, and on another too where PET-MAD found a lower one from other orders of the moving rows. Those bands passed a lower form, which was relaxed as a further place, without shaken copies. Its band was split there, and the parts were relaxed again. So no one barrier is given for the step through the defect. The values in r²SCAN, PBEsol, LDA and HSE06 are single points on the main method's structures, stretched to each one's own lattice, which tend to agree better than separate relaxations would. Our DFT code's energies are on a shifted 2×2×1 k-mesh, at a cutoff of 540 eV (510 in HSE06). Its search for lower electronic states was on for each of those points, which were closed shells, without spin.", "numerical_checks": "For 55 cases in AlN, GaN and ZnO, a cell of 1.5 or 2 times the area, with longer columns, changed 54 bindings by 0.012 eV on average (7% of their mean size, and 0.15 eV at most, though some under 0.04 eV rose by half or more), and one by 0.22 eV, or 46% (GaN's N vacancy with a charge of +3, which took another form in the wider cell). But the barrier through the defect, less the clean wall's, fell in 46 of the 47 that have one, on average by about 100% of its mean size, and in nine enough to change its sign. For three defects in PbTiO₃, at 2.25 times the area, those two changes were 27% and 87%. For six at HfO₂'s Pbca wall, at twice the area, they were 7% and 104%, and for a charged vacancy the second changed sign. At another of HfO₂'s (010) walls three bindings fell by 8 to 38%, most for a charged vacancy that had held the wall partway through a step. So barriers, and such bindings, hold only for the cell that is named. Other walls of fluorites, and the niobates, hadn't been compared so. In 16 cases VASP's bindings on the same structures differed by 4% on average. Three times as many shaken copies changed none of 15 defects in AlN, HfO₂ and PbTiO₃ by over 1 meV, but shakes can miss a lower form altogether. Only fluorites can have had such starts, and the method says if they did. ", "series": ["The 180° wall on (100), with the tetragonal pattern kept and the polar layers in register, moving so that each oxygen stays within its own tetrahedron of cations, in HfO₂, on its own relaxed lattice, with a defect at (0.5, 0, 0.5) of the non-polar parent's cell, in a supercell of 192 sites, changing the defect", "The 180° wall on (100), with the tetragonal pattern kept and the polar layers in register, moving so that each oxygen stays within its own tetrahedron of cations, with Si in place of a cation, neutral, at (0.5, 0, 0.5) of the non-polar parent's cell, in a supercell of 192 sites, changing the crystal"], "lab_check": "No measured wall energy, barrier or binding energy was found for HfO₂ or ZrO₂, so these values are unchecked. Of the first twelve 180° walls calculated in Hf₀.₅Zr₀.₅O₂, the main method's lowest is the one that is locally Pbca, which is the one that has been imaged (PMC8814215). That is a weak test, since earlier calculations agree. A preprint's line scans find more La at two of HfO₂'s walls than in the domains (arXiv:2603.15041), and our mark, set beforehand, was that La paired with a vacancy binds by over 0.05 eV at more than half of the walls. It does so at four of the six that were calculated, one of them by only 0.07 eV, and the other two give no binding, since the vacancy hops. That too is weak, as it tests only a sign, and our rule for telling a hop was settled after those runs.", "doubts": ["The defect's own distortion blurs where the wall lies, so the wall's places are only numbered, as the bands join them. A wall can slide as it relaxes, and several starts can end as one, so the numbered places needn't be those where it was put, nor evenly spaced.", "A free wall's step shifts one domain by 0.7 Å against the other. The fixed cell hinders that, which favours places midway through a step.", "Some of these results are doubtful; see the notes after them."], "frame": "The wall lies in the xy plane, with the domain A above it and B below, and a step moves it upwards, so that B grows. From the non-polar parent, A's cations are shifted against its anions towards +x, and B's towards −x, and at a 90° wall both towards +z as well. A row is a line of atoms along x.", "meanings": "The binding energy is how far the lowest of the wall's places lies below the defect deep in the domain that it prefers. It's about zero or negative for a defect that repels the wall.", "binding_energy_eV": {"r²SCAN+rVV10": 1.001, "r²SCAN": 0.903, "PBEsol": 0.858, "LDA": 0.923, "HSE06": 0.794}, "energy_deep_in_B_less_that_deep_in_A_eV": {"r²SCAN+rVV10": 0.024, "r²SCAN": 0.021, "PBEsol": 0.015, "LDA": 0.015, "HSE06": 0.02}, "clean_wall's_barrier_eV": {"r²SCAN+rVV10": 0.308, "r²SCAN": 0.321, "PBEsol": 0.321, "LDA": 0.316, "HSE06": 0.337}, "in_r²SCAN+rVV10": {"clean_wall_energy_mJ_per_m2": 276, "single_domain": {"lattice_Å": {"a": 5.231, "b": 5.018, "c": 5.043}, "change_of_polarisation_as_the_wall_passes_by_Berry_phases_µC_per_cm2": 108.0}, "deep_in_A": {"Si in place of Hf": {"distances_to_the_nearest_counter_ions_Å": [1.67, 1.67, 1.69, 1.69, 2.58, 2.59, 2.8, 2.84], "Bader_charge": 3.3}, "furthest_move_of_a_host_atom": "O, by 0.95 Å"}, "deep_in_B": {"Si in place of Hf": {"distances_to_the_nearest_counter_ions_Å": [1.67, 1.67, 1.69, 1.69, 2.58, 2.59, 2.81, 2.84], "Bader_charge": 3.3}, "furthest_move_of_a_host_atom": "O, by 0.94 Å"}, "at_the_lowest_of_the_wall's_places": {"Si in place of Hf": {"distances_to_the_nearest_counter_ions_Å": [1.67, 1.67, 1.69, 1.69, 2.61, 2.61, 2.83, 2.83], "Bader_charge": 3.3}, "furthest_move_of_a_host_atom": "O, by 0.41 Å"}}, "from_the_last_filled_level_to_the_first_empty_one_on_the_k-mesh_deep_in_A_deep_in_B_and_at_the_lowest_place_eV": {"r²SCAN+rVV10": [4.86, 4.87, 4.88], "HSE06": [6.02, 6.04, 6.04], "with_the_walls_and_no_defect": {"r²SCAN+rVV10": 4.85, "HSE06": 6.02}}, "structure_in_r²SCAN+rVV10": {"about": "The atoms within 3.9 Å of the defect at the lowest of the wall's places, in Å from it.", "atoms": ["Si 0.000 0.000 0.000", "O 0.985 1.122 0.757", "O -0.984 1.124 -0.755", "O 0.930 -0.986 -1.005", "O -0.929 -0.987 1.005", "O -1.560 -1.411 -1.539", "O 1.561 -1.413 1.540", "O 1.582 1.469 -1.829", "O -1.582 1.468 1.831", "Hf 0.146 2.432 2.465", "Hf -0.146 2.435 -2.464", "Hf -2.481 2.441 0.097", "Hf 2.480 2.442 -0.098", "Hf -0.153 -2.542 -2.440", "Hf 0.154 -2.545 2.439", "O -0.906 0.795 -3.332", "O 0.910 0.794 3.334", "Hf -2.390 -0.163 2.701", "Hf 2.391 -0.160 -2.701", "Hf -2.563 -2.576 -0.098", "Hf 2.563 -2.576 0.097", "Hf -2.670 -0.173 -2.730", "Hf 2.671 -0.176 2.731"]}, "notes_on_the_results": {"doubts": ["Deep in A the defect shifted 1 of the rows beside it by over a third of a reversal.", "Deep in B the defect shifted 1 of the rows beside it by over a third of a reversal.", "The clean barrier in this cell is 12% below that of the same wall in its narrowest cell, for equal areas.", "At its lowest place the wall is partway through a step. Holding it there costs more for a larger area, so the binding depends on the defects' spacing.", "Band 1 has a well on its way. Between its images the highest climbs, upwards and downwards, are 0.16 and 1.01 eV in r²SCAN+rVV10, while the other values count only its top and its ends."]}, "run_times": ["r²SCAN+rVV10 relaxation of the unit cell in our DFT code, with starts or steps proposed by the learned potential PET-MAD, and its Berry phases (12 atoms): 73 s on 8 vCPUs (AMD EPYC).", "r²SCAN+rVV10 relaxations and elastic bands of a clean wall in our DFT code, with starts or steps proposed by the learned potential PET-MAD (96 atoms): 3,454 s on 8 vCPUs (AMD EPYC).", "r²SCAN+rVV10 single points in our DFT code, with a search for lower electronic states (96 atoms): 697 s on 8 vCPUs (AMD EPYC).", "r²SCAN+rVV10 relaxations and elastic bands of the clean wall in the defect's cell, in our DFT code, with starts or steps proposed by the learned potential PET-MAD (192 atoms): 2,606 s on 32 vCPUs (AMD EPYC).", "r²SCAN+rVV10 relaxations of the defect with the wall at one place, in our DFT code, with starts or steps proposed by the learned potential PET-MAD, 9 runs (192 atoms): 205 to 1,100 s each on 16 vCPUs (AMD EPYC, Intel Xeon).", "r²SCAN+rVV10 relaxations in our DFT code, where the defect's forms at the wall's places differed, from each other's, 4 runs (192 atoms): 705 to 4,555 s each on 16 vCPUs (AMD EPYC, Intel Xeon).", "a search by the learned potential PET-MAD for forms of the defect with one anion moved far, and r²SCAN+rVV10 relaxations in our DFT code of any low ones, 8 runs (192 atoms): 100 to 277 s each on 16 vCPUs (AMD EPYC, Intel Xeon).", "r²SCAN+rVV10 elastic bands of one step of the wall, in our DFT code, with starts or steps proposed by the learned potential PET-MAD, 4 runs (192 atoms): 2,074 to 4,895 s each on 16 vCPUs (AMD EPYC, Intel Xeon).", "r²SCAN+rVV10 elastic band in our DFT code, repeated with more images, with starts or steps proposed by the learned potential PET-MAD, 2 runs (192 atoms): 1,268 to 1,587 s each on 16 vCPUs (AMD EPYC, Intel Xeon).", "r²SCAN+rVV10 single points in our DFT code, with a search for lower electronic states, 2 runs (192 atoms): 1,169 to 4,993 s each on 16 vCPUs (AMD EPYC, AMD EPYC 9755).", "r²SCAN relaxation of the unit cell in our DFT code, with starts or steps proposed by the learned potential PET-MAD, and its Berry phases (12 atoms): 61 s on 8 vCPUs (AMD EPYC).", "r²SCAN single points in our DFT code, with a search for lower electronic states, 2 runs (192 atoms): 1,146 to 3,683 s each on 16 vCPUs (AMD EPYC, Intel Xeon 6975P-C).", "PBEsol relaxation of the unit cell in our DFT code, with starts or steps proposed by the learned potential PET-MAD, and its Berry phases (12 atoms): 63 s on 8 vCPUs (AMD EPYC).", "PBEsol single points in our DFT code, with a search for lower electronic states, 2 runs (192 atoms): 296 to 1,276 s each on 16 vCPUs (AMD EPYC, AMD EPYC 9755).", "LDA relaxation of the unit cell in our DFT code, with starts or steps proposed by the learned potential PET-MAD, and its Berry phases (12 atoms): 55 s on 8 vCPUs (AMD EPYC).", "LDA single points in our DFT code, with a search for lower electronic states, 2 runs (192 atoms): 282 to 1,186 s each on 16 vCPUs (AMD EPYC, AMD EPYC 9755).", "HSE06 relaxation of the unit cell in our DFT code, with starts or steps proposed by the learned potential PET-MAD (12 atoms): 63 s on 8 vCPUs (AMD EPYC).", "HSE06 single points in our DFT code, with a search for lower electronic states, 2 runs (192 atoms): 195 to 373 s each on one H100."]}